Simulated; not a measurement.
{"formula": "SrMgPt2Zn", "space_group": "I-4m2", "property": "electric field gradients and quadrupole couplings", "method": {"name": "r²SCAN", "program": "dft", "known_error": "These runs use's own PAW data, which differ from the ground state's."}, "notes": ["The gradients are for atoms at rest. Vzz is the tensor's principal value of largest size. A coupling is the size of eQVzz/h, for the isotope's tabulated quadrupole moment Q (Stone, IAEA, INDC(NDS)-0833, 2021).", "Spin–orbit coupling is left out, which can move the gradients at and beside Pt. In our tests it moved some heavy elements' by next to nothing, and Bi's in Bi₂Se₃ by over half.", "We haven't compared a gradient at Pt with measurement, so the known error doesn't cover it."], "caution": "Some of these results are doubtful; see the notes after them.", "structure": {"cell": {"a": 4.199, "c": 11.616}, "sites": [["Sr", "2a", 0, 0, 0], ["Mg", "2c", 0, 0.5, 0.25], ["Pt", "4e", 0, 0, 0.3858], ["Zn", "2d", 0, 0.5, 0.75]], "relaxed_in": "r²SCAN", "starting_structure": "a calculated one from the Alexandria database"}, "values": {"sites": {"Sr": {"Vzz_1e21_V_per_m2": 5.79, "asymmetry": 0.0, "isotope": "87Sr", "quadrupole_coupling_size_MHz": 42.7, "highest_NQR_line_MHz": 7.12}, "Mg": {"Vzz_1e21_V_per_m2": 0.33, "asymmetry": 0.0, "isotope": "25Mg", "quadrupole_coupling_size_MHz": 1.58, "highest_NQR_line_MHz": 0.474}, "Pt": {"Vzz_1e21_V_per_m2": -20.1, "asymmetry": 0.55, "Vzz_axis": "along c (towards a neighbouring Pt)"}, "Zn": {"Vzz_1e21_V_per_m2": 1.14, "asymmetry": 0.0, "isotope": "67Zn", "quadrupole_coupling_size_MHz": 3.36, "highest_NQR_line_MHz": 1.01}}}, "ground_state": {"method": "r²SCAN", "program": "dft", "energy_above_hull_meV_per_atom": 21, "magnetic_order": "none"}, "notes_on_the_results": {"notes": ["By Löwdin's projections in the DFT code, Pt's d orbitals hold 9.35 electrons, and dxy + dx²−y² − (dxz + dyz)/2 − dz² is +0.07, with z along the axis of Vzz. These counts move charge from anions to cations, so they compare only between sites with like neighbours, and to about 0.03 electron. A positive imbalance makes Vzz more positive, but uneven p orbitals, which aren't counted, often outweigh it.", "The gradient at Pt is what is left of large parts that cancel.", "At Sr, Mg and Zn, a coarser mesh of k-points may change the gradient by up to a quarter, or by 0.04 × 10²¹ V/m² where it is small."]}, "run_times": {"this_property": ["r²SCAN single point with electric field gradients (5 atoms, 4,000 k-points): 40 s on 4 vCPUs (Intel Xeon).", "r²SCAN single point with electric field gradients on a coarser k-mesh as a check (5 atoms, 1,944 k-points): 18 s on 4 vCPUs (Intel Xeon).", "r²SCAN single point (5 atoms, 864 k-points): 13 s on 4 vCPUs (AMD EPYC).", "Together these used 4.7 vCPU-minutes."]}}